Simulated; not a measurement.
{"formula": "CrFe5Pt6", "space_group": "Cmmm", "property": "electric field gradients and quadrupole couplings", "method": {"name": "r²SCAN", "program": "dft", "known_error": "These runs use the DFT code's usual PAW data, as the ground state did."}, "notes": ["The gradients are for atoms at rest. Vzz is the tensor's principal value of largest size. A coupling is the size of eQVzz/h, for the isotope's tabulated quadrupole moment Q (Stone, IAEA, INDC(NDS)-0833, 2021). A site's number counts its element's sites in the structure's order.", "Spin–orbit coupling is left out, which can move the gradients at and beside Pt. In our tests it moved some heavy elements' by next to nothing, and Bi's in Bi₂Se₃ by over half.", "At Cr, Fe1, Fe2 and Fe3, a coarser mesh of k-points may change the gradient by up to a quarter, or by 0.04 × 10²¹ V/m² where it is small.", "The gradients are those of the magnetic state, whose order, uneven filling of the orbitals or slight distortion can give a site a gradient or an asymmetry that the structure's symmetry forbids. Where it makes a site's atoms differ, the largest is given. An NQR line leaves out the hyperfine field of that order, which would split it.", "The remaining notes are on the crystal's structure and ground state.", "r²SCAN puts the magnetic metals Cr, Fe and Co too low in energy beside many of their compounds, so one that has been made can seem unstable, most of all where that element is among its competing phases.", "r²SCAN can give a metal moments that are too large, or that the real one lacks, and can choose the wrong order."], "structure": {"cell": {"a": 3.856, "b": 11.605, "c": 7.503}, "sites": [["Cr", "2a", 0, 0, 0], ["Fe", "2d", 0, 0, 0.5], ["Fe", "4i", 0, 0.3321, 0], ["Fe", "4j", 0, 0.3308, 0.5], ["Pt", "4l", 0, 0.5, 0.2518], ["Pt", "8n", 0, 0.1666, 0.2491]], "relaxed_in": "r²SCAN", "starting_structure": "a calculated one from the Alexandria database"}, "values": {"sites": {"Cr": {"Vzz_1e21_V_per_m2": -1.76, "asymmetry": 0.08, "isotope": "53Cr", "quadrupole_coupling_size_MHz": 6.37, "highest_NQR_line_MHz": 3.19}, "Fe1": {"Vzz_1e21_V_per_m2": 1.52, "asymmetry": 0.52}, "Fe2": {"Vzz_1e21_V_per_m2": 2.73, "asymmetry": 0.11}, "Fe3": {"Vzz_1e21_V_per_m2": 3.49, "asymmetry": 0.01}, "Pt1": {"Vzz_1e21_V_per_m2": 11.8, "asymmetry": 0.11, "Vzz_axis": "along c"}, "Pt2": {"Vzz_1e21_V_per_m2": 8.51, "asymmetry": 0.1, "Vzz_axis": "at 36° to its shortest bond (to Fe)"}}}, "ground_state": {"method": "r²SCAN", "program": "dft", "energy_above_hull_meV_per_atom": 8, "magnetic_order": "ferrimagnetic"}, "notes_on_the_results": {"notes": ["By Löwdin's projections in the DFT code, Pt1's d orbitals hold 9.04 electrons, and dxy + dx²−y² − (dxz + dyz)/2 − dz² is −0.05, with z along the axis of Vzz; Pt2's d orbitals hold 9.04 electrons, and dxy + dx²−y² − (dxz + dyz)/2 − dz² is −0.04, with z along the axis of Vzz. These counts move charge from anions to cations, so they compare only between sites with like neighbours, and to about 0.03 electron. A positive imbalance makes Vzz more positive, but uneven p orbitals, which aren't counted, often outweigh it.", "The gradient at Pt1 and Pt2 is what is left of large parts that cancel.", "We haven't compared a gradient at Pt1 and Pt2 with measurement, so the known error doesn't cover it."]}, "run_times": {"this_property": ["r²SCAN single point with electric field gradients (12 atoms, 1,152 k-points, spin-polarised): 2.0 min on 16 vCPUs (Intel Xeon).", "r²SCAN single point with electric field gradients on a coarser k-mesh as a check (12 atoms, 540 k-points, spin-polarised): 4.1 min on 4 vCPUs (Intel Xeon).", "r²SCAN single point (12 atoms, 540 k-points, spin-polarised): 51 s on 16 vCPUs (AMD EPYC).", "Together these used 63 vCPU-minutes."]}}